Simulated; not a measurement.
{"formula": "Ti2CS", "space_group": "P6_3/mmc", "property": "sound speeds, the Debye temperature, and rough estimates of the thermal conductivity", "method": {"name": "Christoffel's equation for sound, starting from the crystal as relaxed in r²SCAN+D3", "program": "dft", "run_in": "r²SCAN+D3", "by_quantity": ["Debye temperature, longitudinal speed of sound, transverse speed of sound: r²SCAN+D3, from the elastic constants"], "in_general": "The elastic constants, from strained cells in the ground state's own method, give the speeds and the Debye temperature. Cahill's model gives the conductivity of a glass, and Slack's formula a rough one for the crystal, with no scattering calculated and the anharmonicity guessed from Poisson's ratio. In our test on 51 measured crystals, with r²SCAN's elastic constants, Slack's was typically off by a factor of 2.6, either way. The ground state's own program gives the stresses. Our own scripts fit the elastic constants to them, and apply the published formulas."}, "values": {"longitudinal_sound_speed_of_a_polycrystal_in_km/s": 9.1, "shear_sound_speed_of_a_polycrystal_in_km/s": 5.58, "Debye_mean_of_the_sound_speeds_in_km/s": 6.14, "highest_sound_speed_in_any_direction_in_km/s": 9.41, "lowest_sound_speed_in_any_direction_in_km/s": 5.23, "acoustic_impedance_of_a_polycrystal_in_MRayl": 43.1, "Debye_temperature_from_the_elastic_constants_in_K": 793, "least_lattice_thermal_conductivity_at_300_K_by_Cahill's_model_in_W/(m_K)": 1.49, "lattice_thermal_conductivity_at_300_K_by_Slack's_formula_in_W/(m_K)": null}, "structure": {"cell": {"a": 3.185, "c": 11.165}, "sites": [["Ti", "4f", "1/3", "2/3", 0.5993], ["C", "2a", 0, 0, 0], ["S", "2c", "1/3", "2/3", 0.25]], "relaxed_in": "r²SCAN+D3", "starting_structure": "a measured one from the Crystallography Open Database"}, "notes_on_the_results": {"notes": ["Sound, from the elastic constants by the DFT code's r²SCAN+D3: in a polycrystal 9.10 km/s lengthwise and 5.58 in shear, from a bulk modulus of 196 GPa, a shear modulus of 147 GPa and a density of 4.73 g/cm³. Its acoustic impedance is 43.1 MRayl.", "The three waves' speeds in km/s are 8.76, 6.07 and 5.23 along a; 9.09, 6.07 and 6.07 along c. Over all directions they range from 5.23 to 9.41.", "Debye temperature: 793 K, from a mean speed of 6.14 km/s, which is over the single crystal's directions and weights the slowest waves most.", "Cahill's model gives 1.49 W/(m K) at 300 K for the conductivity that its lattice would have as a glass, which is roughly the least that it could have.", "In r²SCAN+D3 it is a metal, whose electrons carry and scatter heat, so Slack's estimate is left out."]}, "run_times": {"this_calculation": ["r²SCAN+D3 relaxation in a fixed cell for the elastic constants, 4 runs (8 atoms, 2,646 k-points): from 10 s (3 steps) to 97 s (4 steps) on 16 vCPUs, summing to 2.8 min."]}}